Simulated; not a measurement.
{"formula": "Ag2Co3(P2O7)2", "space_group": "P-1", "property": "infrared spectrum", "method": {"name": "r²SCAN+U (U = 2.3 eV on Co), from the harmonic vibrations at Γ and the Born charges, with those charges from Berry phases, and with the electronic permittivity in HSE06", "program": "dft", "known_error": "In our tests of r²SCAN on 200 measured infrared and Raman lines of 41 crystals, half of the frequencies were within 1.6% and nine in ten within 7%, soft ones worst, but no intensity was compared with a measurement; none of those tests was on a magnet."}, "notes": ["In our tests HSE06's electronic permittivity was 5% below the measured one in MnO, and 7 to 25% below PBEsol+U's in four oxides.", "By symmetry, the optical modes are 69Ag, seen in Raman spectra alone; and 66Au, seen in infrared spectra alone.", "Only a few kinds of bond are examined in naming a mode's motion, so it may also stretch others.", "The lines are at their harmonic, transverse frequencies. Stability away from Γ wasn't calculated. Intensities are areas, averaged over directions and for a mole of the formula as it's written. A relative one has the largest as 100, and is null where symmetry forbids the line. Only the main shares of the kinetic energy are given.", "The remaining notes are on the crystal's structure and ground state.", "In our tests on oxides, the gap in r²SCAN with a U missed measured ones by 0.5 eV on average, and was about as often too wide as too narrow.", "r²SCAN+U can choose the wrong magnetic order, or give one to a crystal that really has none."], "caution": "Some of these results are doubtful; see the notes after them.", "values": {"infrared_active_lines": 66, "strongest_line_cm-1": 1048, "its_intensity_km_per_mol": 1933, "total_intensity_km_per_mol": 16158, "highest_polar_longitudinal_frequency_cm-1": 1229, "lines": [{"frequency_cm-1": 42, "symmetry": "Ag", "relative_intensity": null, "raman_active": true, "kinetic_energy": "Ag 54%, O 21%"}, {"frequency_cm-1": 47, "symmetry": "Au", "relative_intensity": 0, "raman_active": false, "kinetic_energy": "Ag 51%, O 23%, Co 16%"}, {"frequency_cm-1": 50, "symmetry": "Ag", "relative_intensity": null, "raman_active": true, "kinetic_energy": "Ag 50%, O 29%"}, {"frequency_cm-1": 56, "symmetry": "Ag", "relative_intensity": null, "raman_active": true, "kinetic_energy": "Ag 64%, O 15%"}, {"frequency_cm-1": 58, "symmetry": "Au", "relative_intensity": 0, "raman_active": false, "kinetic_energy": "Ag 57%, O 23%"}, {"frequency_cm-1": 61, "symmetry": "Au", "relative_intensity": 0, "raman_active": false, "kinetic_energy": "Ag 71%"}, {"frequency_cm-1": 61, "symmetry": "Ag", "relative_intensity": null, "raman_active": true, "kinetic_energy": "Ag 82%"}, {"frequency_cm-1": 70, "symmetry": "Au", "relative_intensity": 0, "raman_active": false, "kinetic_energy": "Ag 91%"}, {"frequency_cm-1": 74, "symmetry": "Ag", "relative_intensity": null, "raman_active": true, "kinetic_energy": "Ag 39%, O 30%, Co 20%"}, {"frequency_cm-1": 78, "symmetry": "Ag", "relative_intensity": null, "raman_active": true, "kinetic_energy": "Ag 92%"}, {"frequency_cm-1": 88, "symmetry": "Au", "relative_intensity": 1, "raman_active": false, "kinetic_energy": "Ag 68%, O 19%"}, {"frequency_cm-1": 91, "symmetry": "Ag", "relative_intensity": null, "raman_active": true, "kinetic_energy": "O 35%, Ag 35%, Co 21%"}, {"frequency_cm-1": 91, "symmetry": "Au", "relative_intensity": 1, "raman_active": false, "kinetic_energy": "Ag 52%, O 37%"}, {"frequency_cm-1": 93, "symmetry": "Ag", "relative_intensity": null, "raman_active": true, "kinetic_energy": "Ag 75%"}, {"frequency_cm-1": 101, "symmetry": "Ag", "relative_intensity": null, "raman_active": true, "kinetic_energy": "O 43%, Co 26%, Ag 24%"}, {"frequency_cm-1": 103, "symmetry": "Au", "relative_intensity": 2, "raman_active": false, "kinetic_energy": "Co 41%, O 31%, Ag 17%"}, {"frequency_cm-1": 109, "symmetry": "Au", "relative_intensity": 0, "raman_active": false, "kinetic_energy": "O 52%, Ag 23%, Co 21%"}, {"frequency_cm-1": 110, "symmetry": "Ag", "relative_intensity": null, "raman_active": true, "kinetic_energy": "Co 43%, O 25%, Ag 21%"}, {"frequency_cm-1": 118, "symmetry": "Ag", "relative_intensity": null, "raman_active": true, "kinetic_energy": "Co 39%, O 36%"}, {"frequency_cm-1": 121, "symmetry": "Au", "relative_intensity": 1, "raman_active": false, "kinetic_energy": "Co 45%, O 31%"}, {"frequency_cm-1": 127, "symmetry": "Ag", "relative_intensity": null, "raman_active": true, "kinetic_energy": "Co 49%, O 38%"}, {"frequency_cm-1": 128, "symmetry": "Au", "relative_intensity": 1, "raman_active": false, "kinetic_energy": "O 33%, Co 30%, Ag 25%"}, {"frequency_cm-1": 134, "symmetry": "Au", "relative_intensity": 2, "raman_active": false, "kinetic_energy": "O 64%, Co 18%"}, {"frequency_cm-1": 137, "symmetry": "Ag", "relative_intensity": null, "raman_active": true, "kinetic_energy": "O 49%, Co 34%"}, {"frequency_cm-1": 137, "symmetry": "Au", "relative_intensity": 3, "raman_active": false, "kinetic_energy": "Co 47%, O 44%"}, {"frequency_cm-1": 139, "symmetry": "Ag", "relative_intensity": null, "raman_active": true, "kinetic_energy": "O 48%, Co 23%, Ag 16%"}, {"frequency_cm-1": 146, "symmetry": "Ag", "relative_intensity": null, "raman_active": true, "kinetic_energy": "O 70%"}, {"frequency_cm-1": 156, "symmetry": "Au", "relative_intensity": 3, "raman_active": false, "kinetic_energy": "O 48%, Co 33%"}, {"frequency_cm-1": 162, "symmetry": "Ag", "relative_intensity": null, "raman_active": true, "kinetic_energy": "O 55%, Co 26%, P 18%"}, {"frequency_cm-1": 165, "symmetry": "Au", "relative_intensity": 0, "raman_active": false, "kinetic_energy": "O 72%, Co 17%", "motion": "bends P₂O₇ groups"}, {"frequency_cm-1": 167, "symmetry": "Ag", "relative_intensity": null, "raman_active": true, "kinetic_energy": "Co 54%, O 32%"}, {"frequency_cm-1": 169, "symmetry": "Au", "relative_intensity": 1, "raman_active": false, "kinetic_energy": "O 71%"}, {"frequency_cm-1": 174, "symmetry": "Au", "relative_intensity": 2, "raman_active": false, "kinetic_energy": "O 61%, Co 27%"}, {"frequency_cm-1": 175, "symmetry": "Ag", "relative_intensity": null, "raman_active": true, "kinetic_energy": "O 56%, Co 34%"}, {"frequency_cm-1": 180, "symmetry": "Au", "relative_intensity": 5, "raman_active": false, "kinetic_energy": "O 57%, Co 22%, P 16%"}, {"frequency_cm-1": 181, "symmetry": "Ag", "relative_intensity": null, "raman_active": true, "kinetic_energy": "O 62%, Co 23%"}, {"frequency_cm-1": 182, "symmetry": "Ag", "relative_intensity": null, "raman_active": true, "kinetic_energy": "O 63%, Co 25%"}, {"frequency_cm-1": 183, "symmetry": "Au", "relative_intensity": 3, "raman_active": false, "kinetic_energy": "O 47%, Co 38%"}, {"frequency_cm-1": 189, "symmetry": "Ag", "relative_intensity": null, "raman_active": true, "kinetic_energy": "O 73%, Co 23%"}, {"frequency_cm-1": 193, "symmetry": "Au", "relative_intensity": 4, "raman_active": false, "kinetic_energy": "O 68%, Co 21%"}, {"frequency_cm-1": 194, "symmetry": "Ag", "relative_intensity": null, "raman_active": true, "kinetic_energy": "O 53%, Co 38%"}, {"frequency_cm-1": 197, "symmetry": "Au", "relative_intensity": 6, "raman_active": false, "kinetic_energy": "O 46%, Co 42%"}, {"frequency_cm-1": 200, "symmetry": "Ag", "relative_intensity": null, "raman_active": true, "kinetic_energy": "Co 57%, O 32%"}, {"frequency_cm-1": 207, "symmetry": "Au", "relative_intensity": 11, "raman_active": false, "kinetic_energy": "O 58%, Co 37%"}, {"frequency_cm-1": 209, "symmetry": "Ag", "relative_intensity": null, "raman_active": true, "kinetic_energy": "O 63%, Co 20%"}, {"frequency_cm-1": 210, "symmetry": "Ag", "relative_intensity": null, "raman_active": true, "kinetic_energy": "O 66%, Co 26%"}, {"frequency_cm-1": 211, "symmetry": "Au", "relative_intensity": 3, "raman_active": false, "kinetic_energy": "O 58%, Co 34%"}, {"frequency_cm-1": 219, "symmetry": "Au", "relative_intensity": 9, "raman_active": false, "kinetic_energy": "O 49%, Co 43%"}, {"frequency_cm-1": 220, "symmetry": "Ag", "relative_intensity": null, "raman_active": true, "kinetic_energy": "O 62%, Co 26%"}, {"frequency_cm-1": 235, "symmetry": "Au", "relative_intensity": 4, "raman_active": false, "kinetic_energy": "O 59%, Co 27%"}, {"frequency_cm-1": 238, "symmetry": "Au", "relative_intensity": 11, "raman_active": false, "kinetic_energy": "O 50%, Co 41%"}, {"frequency_cm-1": 242, "symmetry": "Ag", "relative_intensity": null, "raman_active": true, "kinetic_energy": "O 66%, P 19%"}, {"frequency_cm-1": 248, "symmetry": "Ag", "relative_intensity": null, "raman_active": true, "kinetic_energy": "O 72%, P 16%"}, {"frequency_cm-1": 252, "symmetry": "Au", "relative_intensity": 0, "raman_active": false, "kinetic_energy": "O 63%, Co 27%"}, {"frequency_cm-1": 258, "symmetry": "Ag", "relative_intensity": null, "raman_active": true, "kinetic_energy": "Co 51%, O 36%"}, {"frequency_cm-1": 280, "symmetry": "Ag", "relative_intensity": null, "raman_active": true, "kinetic_energy": "O 58%, Co 31%"}, {"frequency_cm-1": 287, "symmetry": "Au", "relative_intensity": 15, "raman_active": false, "kinetic_energy": "O 53%, Co 35%", "motion": "stretches Co–O"}, {"frequency_cm-1": 293, "symmetry": "Ag", "relative_intensity": null, "raman_active": true, "kinetic_energy": "O 59%, Co 29%", "motion": "stretches Co–O"}, {"frequency_cm-1": 298, "symmetry": "Au", "relative_intensity": 7, "raman_active": false, "kinetic_energy": "O 59%, Co 32%", "motion": "stretches Co–O"}, {"frequency_cm-1": 303, "symmetry": "Ag", "relative_intensity": null, "raman_active": true, "kinetic_energy": "O 67%, Co 21%", "motion": "stretches Co–O"}, {"frequency_cm-1": 309, "symmetry": "Au", "relative_intensity": 7, "raman_active": false, "kinetic_energy": "O 68%, Co 20%", "motion": "bends P₂O₇ groups"}, {"frequency_cm-1": 314, "symmetry": "Au", "relative_intensity": 0, "raman_active": false, "kinetic_energy": "O 66%, Co 20%", "motion": "stretches Co–O"}, {"frequency_cm-1": 319, "symmetry": "Ag", "relative_intensity": null, "raman_active": true, "kinetic_energy": "O 73%"}, {"frequency_cm-1": 330, "symmetry": "Ag", "relative_intensity": null, "raman_active": true, "kinetic_energy": "O 83%", "motion": "bends P₂O₇ groups"}, {"frequency_cm-1": 334, "symmetry": "Au", "relative_intensity": 3, "raman_active": false, "kinetic_energy": "O 81%", "motion": "bends P₂O₇ groups"}, {"frequency_cm-1": 348, "symmetry": "Au", "relative_intensity": 1, "raman_active": false, "kinetic_energy": "O 82%", "motion": "bends P₂O₇ groups"}, {"frequency_cm-1": 350, "symmetry": "Ag", "relative_intensity": null, "raman_active": true, "kinetic_energy": "O 86%", "motion": "bends P₂O₇ groups"}, {"frequency_cm-1": 354, "symmetry": "Au", "relative_intensity": 2, "raman_active": false, "kinetic_energy": "O 87%", "motion": "bends P₂O₇ groups"}, {"frequency_cm-1": 354, "symmetry": "Ag", "relative_intensity": null, "raman_active": true, "kinetic_energy": "O 86%", "motion": "bends P₂O₇ groups"}, {"frequency_cm-1": 374, "symmetry": "Au", "relative_intensity": 2, "raman_active": false, "kinetic_energy": "O 87%", "motion": "bends P₂O₇ groups"}, {"frequency_cm-1": 375, "symmetry": "Ag", "relative_intensity": null, "raman_active": true, "kinetic_energy": "O 83%", "motion": "bends P₂O₇ groups"}, {"frequency_cm-1": 399, "symmetry": "Ag", "relative_intensity": null, "raman_active": true, "kinetic_energy": "O 95%", "motion": "bends P₂O₇ groups"}, {"frequency_cm-1": 406, "symmetry": "Ag", "relative_intensity": null, "raman_active": true, "kinetic_energy": "O 94%", "motion": "bends P₂O₇ groups"}, {"frequency_cm-1": 410, "symmetry": "Au", "relative_intensity": 0, "raman_active": false, "kinetic_energy": "O 92%", "motion": "bends P₂O₇ groups"}, {"frequency_cm-1": 415, "symmetry": "Au", "relative_intensity": 4, "raman_active": false, "kinetic_energy": "O 92%", "motion": "bends P₂O₇ groups"}, {"frequency_cm-1": 427, "symmetry": "Au", "relative_intensity": 2, "raman_active": false, "kinetic_energy": "O 93%", "motion": "bends P₂O₇ groups"}, {"frequency_cm-1": 432, "symmetry": "Ag", "relative_intensity": null, "raman_active": true, "kinetic_energy": "O 91%", "motion": "bends P₂O₇ groups"}, {"frequency_cm-1": 437, "symmetry": "Au", "relative_intensity": 6, "raman_active": false, "kinetic_energy": "O 87%", "motion": "bends P₂O₇ groups"}, {"frequency_cm-1": 443, "symmetry": "Ag", "relative_intensity": null, "raman_active": true, "kinetic_energy": "O 84%", "motion": "bends P₂O₇ groups"}, {"frequency_cm-1": 463, "symmetry": "Au", "relative_intensity": 1, "raman_active": false, "kinetic_energy": "O 89%", "motion": "bends P₂O₇ groups"}, {"frequency_cm-1": 464, "symmetry": "Ag", "relative_intensity": null, "raman_active": true, "kinetic_energy": "O 89%", "motion": "bends P₂O₇ groups"}, {"frequency_cm-1": 488, "symmetry": "Au", "relative_intensity": 1, "raman_active": false, "kinetic_energy": "O 78%, P 20%", "motion": "bends P₂O₇ groups"}, {"frequency_cm-1": 489, "symmetry": "Ag", "relative_intensity": null, "raman_active": true, "kinetic_energy": "O 74%, P 25%", "motion": "bends P₂O₇ groups"}, {"frequency_cm-1": 492, "symmetry": "Au", "relative_intensity": 4, "raman_active": false, "kinetic_energy": "O 78%, P 22%", "motion": "bends P₂O₇ groups"}, {"frequency_cm-1": 495, "symmetry": "Ag", "relative_intensity": null, "raman_active": true, "kinetic_energy": "O 92%", "motion": "bends P₂O₇ groups"}, {"frequency_cm-1": 509, "symmetry": "Au", "relative_intensity": 13, "raman_active": false, "kinetic_energy": "O 72%, P 26%", "motion": "bends P₂O₇ groups"}, {"frequency_cm-1": 512, "symmetry": "Ag", "relative_intensity": null, "raman_active": true, "kinetic_energy": "O 67%, P 31%", "motion": "bends P₂O₇ groups"}, {"frequency_cm-1": 519, "symmetry": "Au", "relative_intensity": 46, "raman_active": false, "kinetic_energy": "O 69%, P 29%", "motion": "bends P₂O₇ groups"}, {"frequency_cm-1": 520, "symmetry": "Ag", "relative_intensity": null, "raman_active": true, "kinetic_energy": "O 76%, P 23%", "motion": "bends P₂O₇ groups"}, {"frequency_cm-1": 528, "symmetry": "Au", "relative_intensity": 2, "raman_active": false, "kinetic_energy": "O 75%, P 24%", "motion": "bends P₂O₇ groups"}, {"frequency_cm-1": 543, "symmetry": "Ag", "relative_intensity": null, "raman_active": true, "kinetic_energy": "O 75%, P 24%", "motion": "bends P₂O₇ groups"}, {"frequency_cm-1": 544, "symmetry": "Au", "relative_intensity": 29, "raman_active": false, "kinetic_energy": "O 70%, P 29%", "motion": "bends P₂O₇ groups"}, {"frequency_cm-1": 544, "symmetry": "Ag", "relative_intensity": null, "raman_active": true, "kinetic_energy": "O 75%, P 24%", "motion": "bends P₂O₇ groups"}, {"frequency_cm-1": 556, "symmetry": "Au", "relative_intensity": 7, "raman_active": false, "kinetic_energy": "O 76%, P 22%", "motion": "bends P₂O₇ groups"}, {"frequency_cm-1": 562, "symmetry": "Au", "relative_intensity": 2, "raman_active": false, "kinetic_energy": "O 81%, P 18%", "motion": "bends P₂O₇ groups"}, {"frequency_cm-1": 565, "symmetry": "Ag", "relative_intensity": null, "raman_active": true, "kinetic_energy": "O 77%, P 21%", "motion": "bends P₂O₇ groups"}, {"frequency_cm-1": 568, "symmetry": "Ag", "relative_intensity": null, "raman_active": true, "kinetic_energy": "O 72%, P 27%", "motion": "bends P₂O₇ groups"}, {"frequency_cm-1": 571, "symmetry": "Au", "relative_intensity": 8, "raman_active": false, "kinetic_energy": "O 68%, P 31%", "motion": "bends P₂O₇ groups"}, {"frequency_cm-1": 579, "symmetry": "Au", "relative_intensity": 8, "raman_active": false, "kinetic_energy": "O 77%, P 22%", "motion": "bends P₂O₇ groups"}, {"frequency_cm-1": 581, "symmetry": "Ag", "relative_intensity": null, "raman_active": true, "kinetic_energy": "O 78%, P 21%", "motion": "bends P₂O₇ groups"}, {"frequency_cm-1": 586, "symmetry": "Ag", "relative_intensity": null, "raman_active": true, "kinetic_energy": "O 69%, P 30%", "motion": "bends P₂O₇ groups"}, {"frequency_cm-1": 594, "symmetry": "Au", "relative_intensity": 4, "raman_active": false, "kinetic_energy": "O 76%, P 24%", "motion": "bends P₂O₇ groups"}, {"frequency_cm-1": 597, "symmetry": "Ag", "relative_intensity": null, "raman_active": true, "kinetic_energy": "O 72%, P 26%", "motion": "bends P₂O₇ groups"}, {"frequency_cm-1": 701, "symmetry": "Au", "relative_intensity": 7, "raman_active": false, "kinetic_energy": "P 55%, O 45%", "motion": "stretches P–O symmetrically"}, {"frequency_cm-1": 704, "symmetry": "Ag", "relative_intensity": null, "raman_active": true, "kinetic_energy": "P 56%, O 44%", "motion": "stretches P–O symmetrically"}, {"frequency_cm-1": 732, "symmetry": "Au", "relative_intensity": 8, "raman_active": false, "kinetic_energy": "P 53%, O 47%", "motion": "stretches P–O symmetrically"}, {"frequency_cm-1": 734, "symmetry": "Ag", "relative_intensity": null, "raman_active": true, "kinetic_energy": "P 52%, O 48%", "motion": "stretches P–O symmetrically"}, {"frequency_cm-1": 913, "symmetry": "Au", "relative_intensity": 99, "raman_active": false, "kinetic_energy": "O 83%, P 17%", "motion": "stretches P–O"}, {"frequency_cm-1": 929, "symmetry": "Ag", "relative_intensity": null, "raman_active": true, "kinetic_energy": "O 83%, P 17%", "motion": "stretches P–O"}, {"frequency_cm-1": 936, "symmetry": "Ag", "relative_intensity": null, "raman_active": true, "kinetic_energy": "O 80%, P 20%", "motion": "stretches P–O"}, {"frequency_cm-1": 942, "symmetry": "Au", "relative_intensity": 25, "raman_active": false, "kinetic_energy": "O 81%, P 19%", "motion": "stretches P–O"}, {"frequency_cm-1": 1011, "symmetry": "Au", "relative_intensity": 21, "raman_active": false, "kinetic_energy": "O 87%", "motion": "stretches P–O"}, {"frequency_cm-1": 1012, "symmetry": "Ag", "relative_intensity": null, "raman_active": true, "kinetic_energy": "O 80%, P 20%", "motion": "stretches P–O"}, {"frequency_cm-1": 1014, "symmetry": "Au", "relative_intensity": 36, "raman_active": false, "kinetic_energy": "O 82%, P 18%", "motion": "stretches P–O"}, {"frequency_cm-1": 1016, "symmetry": "Ag", "relative_intensity": null, "raman_active": true, "kinetic_energy": "O 87%", "motion": "stretches P–O antisymmetrically"}, {"frequency_cm-1": 1029, "symmetry": "Ag", "relative_intensity": null, "raman_active": true, "kinetic_energy": "O 76%, P 24%", "motion": "stretches P–O"}, {"frequency_cm-1": 1031, "symmetry": "Au", "relative_intensity": 11, "raman_active": false, "kinetic_energy": "O 78%, P 22%", "motion": "stretches P–O"}, {"frequency_cm-1": 1039, "symmetry": "Au", "relative_intensity": 40, "raman_active": false, "kinetic_energy": "O 90%", "motion": "stretches P–O antisymmetrically"}, {"frequency_cm-1": 1042, "symmetry": "Ag", "relative_intensity": null, "raman_active": true, "kinetic_energy": "O 65%, P 35%", "motion": "stretches P–O antisymmetrically"}, {"frequency_cm-1": 1048, "symmetry": "Au", "relative_intensity": 100, "raman_active": false, "kinetic_energy": "O 66%, P 34%", "motion": "stretches P–O antisymmetrically"}, {"frequency_cm-1": 1048, "symmetry": "Ag", "relative_intensity": null, "raman_active": true, "kinetic_energy": "O 86%", "motion": "stretches P–O"}, {"frequency_cm-1": 1052, "symmetry": "Ag", "relative_intensity": null, "raman_active": true, "kinetic_energy": "O 62%, P 38%", "motion": "stretches P–O antisymmetrically"}, {"frequency_cm-1": 1056, "symmetry": "Au", "relative_intensity": 11, "raman_active": false, "kinetic_energy": "O 62%, P 38%", "motion": "stretches P–O antisymmetrically"}, {"frequency_cm-1": 1057, "symmetry": "Ag", "relative_intensity": null, "raman_active": true, "kinetic_energy": "O 66%, P 34%", "motion": "stretches P–O antisymmetrically"}, {"frequency_cm-1": 1065, "symmetry": "Au", "relative_intensity": 28, "raman_active": false, "kinetic_energy": "O 58%, P 41%", "motion": "stretches P–O antisymmetrically"}, {"frequency_cm-1": 1072, "symmetry": "Ag", "relative_intensity": null, "raman_active": true, "kinetic_energy": "O 60%, P 40%", "motion": "stretches P–O antisymmetrically"}, {"frequency_cm-1": 1083, "symmetry": "Au", "relative_intensity": 98, "raman_active": false, "kinetic_energy": "O 58%, P 42%", "motion": "stretches P–O antisymmetrically"}, {"frequency_cm-1": 1102, "symmetry": "Ag", "relative_intensity": null, "raman_active": true, "kinetic_energy": "O 57%, P 43%", "motion": "stretches P–O antisymmetrically"}, {"frequency_cm-1": 1119, "symmetry": "Au", "relative_intensity": 4, "raman_active": false, "kinetic_energy": "O 58%, P 42%", "motion": "stretches P–O antisymmetrically"}, {"frequency_cm-1": 1122, "symmetry": "Au", "relative_intensity": 23, "raman_active": false, "kinetic_energy": "O 59%, P 41%", "motion": "stretches P–O antisymmetrically"}, {"frequency_cm-1": 1128, "symmetry": "Ag", "relative_intensity": null, "raman_active": true, "kinetic_energy": "O 59%, P 41%", "motion": "stretches P–O antisymmetrically"}, {"frequency_cm-1": 1152, "symmetry": "Ag", "relative_intensity": null, "raman_active": true, "kinetic_energy": "O 59%, P 41%", "motion": "stretches P–O antisymmetrically"}, {"frequency_cm-1": 1163, "symmetry": "Au", "relative_intensity": 51, "raman_active": false, "kinetic_energy": "O 60%, P 40%", "motion": "stretches P–O antisymmetrically"}, {"frequency_cm-1": 1178, "symmetry": "Au", "relative_intensity": 24, "raman_active": false, "kinetic_energy": "O 61%, P 39%", "motion": "stretches P–O antisymmetrically"}, {"frequency_cm-1": 1193, "symmetry": "Ag", "relative_intensity": null, "raman_active": true, "kinetic_energy": "O 60%, P 39%", "motion": "stretches P–O antisymmetrically"}]}, "structure": {"cell": {"a": 5.326, "b": 6.421, "c": 16.422, "alpha": 81.02, "beta": 81.14, "gamma": 72.78}, "sites": [["Ag", "2i", 0.1067, 0.2689, 0.4767], ["Ag", "2i", 0.4052, 0.7309, 0.6315], ["Co", "2i", 0.0263, 0.6393, 0.3011], ["Co", "2i", 0.2015, 0.2824, 0.0872], ["Co", "2i", 0.2336, 0.9581, 0.841], ["P", "2i", 0.1791, 0.1031, 0.2793], ["P", "2i", 0.2932, 0.7818, 0.0418], ["P", "2i", 0.3622, 0.4261, 0.8248], ["P", "2i", 0.4217, 0.761, 0.4138], ["O", "2i", 0.0175, 0.0239, 0.727], ["O", "2i", 0.0397, 0.3073, 0.3226], ["O", "2i", 0.1192, 0.9855, 0.0809], ["O", "2i", 0.1588, 0.6029, 0.0499], ["O", "2i", 0.1742, 0.6494, 0.8438], ["O", "2i", 0.2134, 0.2849, 0.7959], ["O", "2i", 0.2816, 0.3463, 0.593], ["O", "2i", 0.2605, 0.613, 0.3977], ["O", "2i", 0.3066, 0.8678, 0.4927], ["O", "2i", 0.351, 0.1411, 0.1988], ["O", "2i", 0.3957, 0.5519, 0.2317], ["O", "2i", 0.3957, 0.9577, 0.3383], ["O", "2i", 0.4098, 0.8417, 0.9531], ["O", "2i", 0.4427, 0.3009, 0.9131]], "relaxed_in": "r²SCAN+U (U = 2.3 eV on Co)", "starting_structure": "a measured one from the Crystallography Open Database"}, "ground_state": {"method": "r²SCAN+U", "program": "dft", "energy_above_hull_meV_per_atom": 0, "magnetic_order": "antiferromagnetic", "kind_of_order_is_decided_in_this_method": false}, "notes_on_the_results": {"notes": ["The second strongest line, at 913 cm⁻¹, is 99% as strong as the strongest, so a small error could make them change places.", "The Born charges, as means over directions and each element's atoms, are 1.39 for Ag, 2.44 for Co, 3.79 for P and −1.80 for O. A line's dipole needn't follow from the mean Born charges, since their principal values run from −3.59 to −1.03 for O.", "The remaining notes are on the crystal's structure and ground state.", "The magnetic order is undecided, since the lowest states are too close to rank with confidence."]}, "run_times": {"this_property": ["r²SCAN+U finite-difference Γ-point phonons with their ground state (46 atoms, 30 k-points, spin-polarised): 3.7 h on 16 vCPUs (AMD EPYC).", "r²SCAN+U single point with Berry-phase polarisation, 139 runs (46 atoms, 60 k-points, spin-polarised): 1.7 to 3.6 min each on 16 vCPUs (AMD EPYC), summing to 5.5 h.", "HSE06 single point (46 atoms, 12 k-points, spin-polarised): 61 min on 16 vCPUs (AMD EPYC).", "HSE06 DFPT permittivity and Born charges with their ground state (46 atoms, 12 k-points, further k-points of its own for the field's response, spin-polarised): 27 min on 32 vCPUs (AMD EPYC).", "Together these used 178 vCPU-hours."]}}